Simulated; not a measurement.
{"formula": "Y5AgIn4", "space_group": "P4/mmm", "property": "magnetic ground state among collinear orders", "method": {"name": "r²SCAN", "program": "dft", "known_error": "On metals with no moment on V to Ni or in an f shell in our tests, it told rightly whether a magnet has a net moment or is an antiferromagnet in 4 of 7, gave moments to 7 of 18 that have no magnetic order, and made weak magnets' moments several times too large. Its competing phases and elements may have used any of our builds. Put on one zero, their energies agreed within 0.13 meV per atom in nine of ten, but about one magnetic run in fifty ended in another state."}, "notes": ["The moments are spins alone, and a site's is that within a sphere whose radius is about 0.4 of its atom's shortest bond.", "A label such as Y1 counts that element's sites, in the structure's order.", "The polarisation is averaged over about 0.1 eV."], "caution": "Some of these results are doubtful; see the notes after them.", "structure": {"cell": {"a": 3.562, "c": 20.456}, "sites": [["Y", "1a", 0, 0, 0], ["Y", "2g", 0, 0, 0.2063], ["Y", "2g", 0, 0, 0.4101], ["Ag", "1d", 0.5, 0.5, 0.5], ["In", "2h", 0.5, 0.5, 0.1033], ["In", "2h", 0.5, 0.5, 0.3095]], "relaxed_in": "r²SCAN", "starting_structure": "a calculated one from the Alexandria database"}, "values": {"magnetic_order": "ferrimagnetic", "kind_of_order_is_decided_in_this_method": false, "net_moment_μB_per_formula_unit": 0.17, "magnetisation_T": 0.008, "site_moments_μB": {"Y1": 0.19, "Y2": -0.14, "Y3": 0.08}, "spin_polarisation_at_fermi_level_percent": 7, "list_of_orders": [{"order": "parallel spins on Y1 with Y2 opposed", "energy_meV_per_magnetic_atom": -2.7}, {"order": "weak moments (0.1 μB on Y)", "energy_meV_per_magnetic_atom": 0}, {"order": "no moments", "energy_meV_per_magnetic_atom": 4.7}]}, "ground_state": {"method": "r²SCAN", "program": "dft", "energy_above_hull_meV_per_atom": 18}, "notes_on_the_results": {"notes": ["By their coarse meshes of k-points, the list's energies can be several meV off.", "The magnetic order is undecided, since a rougher run with opposed spins, which are slight within the atomic spheres, ended near or below parallel spins and wasn't followed up. The values are for the lowest of the other states. Spins are parallel out to 3.56 Å, and opposed in all of the Y1–Y2 pairs at 4.22 Å and in none of the Y1–Y1 pairs at 5.04 Å. DFT often gives a metal weak moments that the real one lacks, so this one's may not be real.", "No state is clearly lower than this one, of those found from eight collinear starts. The list's distances and energies, per magnetic atom, are from rougher runs with fewer k-points, on the structure relaxed from parallel spins. With the full k-points, and relaxed only where that promised a gain, the best other state whose large spins aren't parallel, which has no moments, lies 4.2 meV per magnetic atom higher. One rougher run, whose opposed spins are slight within the atomic spheres, ended 2.0 meV per magnetic atom below parallel spins, and isn't counted among the other states. So parallel spins may lead by less or not at all. The atoms that count as magnetic here are 3/5 of the Y."]}}